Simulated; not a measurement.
{"formula": "Ba3YAs3", "space_group": "P2_1/c", "property": "effective masses", "method": {"name": "r²SCAN+rVV10 without spin–orbit coupling or phonons, as the bare bands' conductivity masses, averaged over each edge's carriers at 300 K", "program": "The DFT code and BoltzTraP2 26.3.1", "known_error": "In our tests against HSE06 with spin–orbit coupling, r²SCAN's mean masses were 8% off for the electrons of 12 semiconductors and 13% off for the holes of nine, which were mostly too light."}, "notes": ["A carrier's mass is the harmonic mean over directions.", "The distance to the next band is the least at one k-point, among the states within 0.1 eV of the edge.", "Coordinates of k are in the reciprocal axes of the conventional cell.", "The remaining notes are on the crystal's structure and ground state.", "The gap in r²SCAN+rVV10 is typically 20 to 30% too narrow, by our tests."], "structure": {"cell": {"a": 9.507, "b": 8.279, "c": 13.18, "beta": 94.72}, "sites": [["Ba", "4e", 0.0818, 0.1585, 0.1338], ["Ba", "4e", 0.3313, 0.7345, 0.796], ["Ba", "4e", 0.3969, 0.2318, 0.9221], ["Y", "4e", 0.1648, 0.594, 0.0569], ["As", "4e", 0.0999, 0.0469, 0.3674], ["As", "4e", 0.2638, 0.6026, 0.5175], ["As", "4e", 0.368, 0.0822, 0.6673]], "relaxed_in": "r²SCAN+rVV10", "starting_structure": "a calculated one from the Alexandria database"}, "values": {"electron_mass_mₑ": 1.5, "electron_masses_by_direction_mₑ": {"along b": 0.97, "normal to the ab plane": 1.7, "along a": 2.3}, "electron_density_of_states_mass_mₑ": 2.3, "effective_density_of_conduction_states_at_300_K_per_cm3": 8.6e+19, "conduction_bottom_at": "zone-boundary point k = (0, 0.5, 0)", "distance_to_the_next_conduction_band_eV": 0.0, "hole_mass_mₑ": 2.9, "hole_masses_by_direction_mₑ": {"along a": 1.8, "along b": 3.1, "normal to the ab plane": 7.4}, "hole_density_of_states_mass_mₑ": 4.4, "effective_density_of_valence_states_at_300_K_per_cm3": 2.3e+20, "valence_top_at": "near k = (0.49, 0.38, −0.03)", "distance_to_the_next_valence_band_eV": 0.0}, "ground_state": {"method": "r²SCAN+rVV10", "program": "dft", "energy_above_hull_meV_per_atom": 74, "magnetic_order": "none"}, "notes_on_the_results": {"notes": ["Two bands meet at the conduction bottom, to within 5 meV."]}, "run_times": {"this_property": ["r²SCAN+rVV10 single point with band energies, 6 runs (28 atoms, 12 k-points): from 11 s (bands at 2 k-points) to 6.0 min (bands at 320 k-points) on 16 vCPUs, summing to 12 min.", "BoltzTraP2, band interpolation and Boltzmann transport (28 atoms, 18 bands, 409 irreducible k-points): 6 s on 4 vCPUs (AMD EPYC).", "Together these used 3.3 vCPU-hours."]}}